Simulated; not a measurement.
{"formula": "Y4MgS7", "space_group": "Cm", "property": "dielectric response", "method": {"name": "r²SCAN perturbation theory, at 0 K", "program": "dft", "known_error": "In our tests against measurements, in r²SCAN, electronic permittivities of main-group and closed-shell compounds were typically 4% too high (65 crystals), and static ones from 20 to 40 were 16% off (20, mostly measured at room temperature)."}, "notes": ["In our tests on crystals that have gaps under 1.5 eV and no Pb or Bi, the electronic permittivity was up to 40% off.", "The indices and the reflectance, at normal incidence, hold well below the gap and above the vibrations, and the polarisability is by Clausius and Mossotti's relation. A single permittivity is a mean over directions, and the single index and the reflectance follow from the mean electronic permittivity. The principal indices are listed lowest first, and the birefringence is their spread.", "Tensors have x along a and y in the plane of a and b, and a Born tensor is that of the atom at its site's listed position, with a row for each direction of the field. An element's sites are numbered in the structure's order.", "The listed frequencies are harmonic, at Γ and transverse, with each degenerate set given once. Stability away from Γ wasn't calculated.", "The static permittivity is for a cell that keeps its shape, so it leaves out any part from a piezoelectric strain.", "The remaining notes are on the crystal's structure and ground state.", "The gap in r²SCAN is typically 20 to 30% too narrow, by our tests."], "structure": {"cell": {"a": 12.589, "b": 3.804, "c": 11.485, "beta": 105.22}, "sites": [["Y", "2a", 0, 0, 0], ["Y", "2a", 0.1176, 0, 0.4375], ["Y", "2a", 0.307, 0, 0.2018], ["Y", "2a", 0.6929, 0, 0.7961], ["Mg", "2a", 0.89, 0, 0.5844], ["S", "2a", 0.0378, 0, 0.7831], ["S", "2a", 0.2718, 0, 0.6515], ["S", "2a", 0.3394, 0, 0.953], ["S", "2a", 0.5048, 0, 0.516], ["S", "2a", 0.6602, 0, 0.0577], ["S", "2a", 0.7479, 0, 0.366], ["S", "2a", 0.9636, 0, 0.2211]], "relaxed_in": "r²SCAN", "starting_structure": "a calculated one from the Materials Project"}, "values": {"static_permittivity": 27.3, "electronic_permittivity": 6.23, "ionic_permittivity": 21.1, "refractive_index": 2.5, "principal_refractive_indices": [2.449, 2.491, 2.545], "birefringence": 0.095, "reflectance_below_the_gap": 0.183, "electronic_polarisability_Å3_per_formula_unit": 40.2, "static_permittivity_tensor": [[21.6, 0, 11.3], [0, 17.9, 0], [11.3, 0, 42.4]], "electronic_permittivity_tensor": [[6.14, 0, -0.1], [0, 6.48, 0], [-0.1, 0, 6.06]], "born_charges_e": [{"site": "Y1", "mean": 3.92, "tensor": [[4.33, 0, -0.78], [0, 4.04, 0], [-0.35, 0, 3.38]]}, {"site": "Y2", "mean": 3.84, "tensor": [[3.64, 0, 0.24], [0, 4.16, 0], [0.01, 0, 3.73]]}, {"site": "Y3", "mean": 3.87, "tensor": [[3.7, 0, -0.04], [0, 4.4, 0], [0.03, 0, 3.52]]}, {"site": "Y4", "mean": 3.8, "tensor": [[3.36, 0, 0.08], [0, 4.42, 0], [-0.2, 0, 3.62]]}, {"site": "Mg", "mean": 2.5, "tensor": [[2.8, 0, 0.08], [0, 2.38, 0], [0.06, 0, 2.32]]}, {"site": "S1", "mean": -2.46, "tensor": [[-2.57, 0, 0.27], [0, -2.34, 0], [0.31, 0, -2.48]]}, {"site": "S2", "mean": -2.53, "tensor": [[-2.28, 0, 0.28], [0, -2.6, 0], [0.34, 0, -2.72]]}, {"site": "S3", "mean": -2.55, "tensor": [[-2.63, 0, -0.38], [0, -2.98, 0], [-0.54, 0, -2.04]]}, {"site": "S4", "mean": -2.62, "tensor": [[-2.56, 0, 0.25], [0, -3.12, 0], [0.38, 0, -2.17]]}, {"site": "S5", "mean": -2.58, "tensor": [[-2.61, 0, -0.43], [0, -3.12, 0], [-0.63, 0, -2.0]]}, {"site": "S6", "mean": -2.59, "tensor": [[-2.5, 0, 0.62], [0, -2.93, 0], [0.74, 0, -2.34]]}, {"site": "S7", "mean": -2.6, "tensor": [[-2.69, 0, -0.18], [0, -2.3, 0], [-0.14, 0, -2.81]]}], "infrared_active_frequencies_cm-1": [32, 63, 83, 96, 99, 114, 122, 136, 137, 145, 159, 183, 187, 192, 197, 205, 211, 215, 216, 225, 228, 246, 249, 253, 257, 264, 272, 282, 293, 313, 318, 329, 337], "permittivity_that_each_adds": [11.2, 0.0, 0.0, 0.07, 0.02, 0.46, 0.23, 0.04, 0.1, 0.09, 1.33, 0.08, 0.38, 0.13, 0.2, 0.7, 1.81, 0.06, 0.95, 0.44, 0.53, 1.03, 0.01, 0.18, 0.29, 0.27, 0.04, 0.02, 0.25, 0.05, 0.04, 0.04, 0.01], "other_optical_frequencies_cm-1": [], "highest_polar_longitudinal_frequency_cm-1": 363}, "ground_state": {"method": "r²SCAN", "program": "dft", "energy_above_hull_meV_per_atom": 24, "magnetic_order": "none"}, "notes_on_the_results": {"notes": ["Of the 21.1 that the ions add to the mean permittivity, 11.2 comes from the vibration at 32 cm⁻¹ (kinetic energy 55% S and 44% Y) and 1.81 from that at 211 cm⁻¹ (78% S and 20% Y). The polar vibrations' mean frequency, weighted by what each adds and taken over inverse squares, is 43 cm⁻¹.", "The lowest optical vibration's kinetic energy is 55% S and 44% Y, and the highest one's 88% S."]}, "run_times": {"this_property": ["r²SCAN DFPT Γ-point phonons, permittivity and Born charges with their ground state (12 atoms, 80 k-points, 240-point k-mesh for the density and further k-points of its own for the field's response): 52 s on 16 vCPUs (AMD EPYC).", "r²SCAN DFPT Γ-point phonons with their ground state (12 atoms, 225 k-points): 1.9 min on 16 vCPUs (Intel Xeon).", "Together these used 45 vCPU-minutes."]}}